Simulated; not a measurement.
{"formula": "Ag3Sc3TiS8", "space_group": "R-3m", "property": "elastic stiffness", "method": {"name": "r²SCAN, from the stresses under strains of about 1% with the atoms relaxed, at 0 K", "program": "dft", "known_error": "In our tests of r²SCAN on semiconductors and insulators without moments, the bulk modulus was typically 6% from the measured one (167 crystals), and the shear modulus 4%, mostly too high (57)."}, "notes": ["The constants are the independent ones, in Voigt's notation, with x along a and y in the plane of a and b.", "The first three moduli are a polycrystal's, as Hill's means of Reuss's and Voigt's bounds, and they give the sound speeds and the Debye temperature. The hydrostatic bulk modulus is a single crystal's, in the limit of zero pressure. The minimum conductivity is Cahill's estimate of what vibrations alone would carry in the same solid fully disordered, at high temperature, and isn't the crystal's.", "An elastically stable crystal can still have unstable vibrations.", "The remaining notes are on the crystal's structure and ground state.", "r²SCAN puts Cu's and Ag's filled d levels too high, so such a compound's gap is typically 0.6 to 1.1 eV too narrow, and can close."], "caution": "Some of these results are doubtful; see the notes after them.", "values": {"bulk_modulus_GPa": 68.2, "shear_modulus_GPa": 13.2, "young_modulus_GPa": 37.2, "poisson_ratio": 0.41, "elastically_stable": true, "elastic_constants_GPa": {"C11": 132, "C12": 43.7, "C13": 46.5, "C33": 87.0, "C44": 1.3, "C14": -2.5}, "density_g_per_cm3": 4.17, "hydrostatic_bulk_modulus_GPa": 67.0, "bulk_modulus_bounds_GPa": [67.0, 69.4], "shear_modulus_bounds_GPa": [2.7, 23.7], "universal_anisotropy_index": 39, "bulk_over_shear_modulus": 5.16, "young_moduli_along_x_y_z_GPa": [97.2, 97.2, 62.4], "linear_compressibilities_along_x_y_z_per_TPa": [3.69, 3.69, 7.55], "longitudinal_sound_speed_km_per_s": 4.53, "transverse_sound_speed_km_per_s": 1.78, "mean_sound_speed_km_per_s": 2.02, "debye_temperature_K": 220, "minimum_lattice_thermal_conductivity_W_per_m_K": 0.61}, "structure": {"cell": {"a": 7.387, "c": 19.266}, "sites": [["Ag", "9d", 0.5, 0, 0.5], ["Sc", "9e", 0.5, 0, 0], ["Ti", "3a", 0, 0, 0], ["S", "6c", 0, 0, 0.258], ["S", "18h", 0.1595, 0.8405, 0.0722]], "relaxed_in": "r²SCAN", "starting_structure": "a calculated one from the Alexandria database"}, "ground_state": {"method": "r²SCAN", "program": "dft", "energy_above_hull_meV_per_atom": 42, "magnetic_order": "none"}, "notes_on_the_results": {"notes": ["The crystal is so anisotropic that its polycrystal's shear modulus, and what follows from that, is only a rough guide. The stiffness against the strain ε₄ is so near zero that a small error could make the crystal unstable.", "With so soft a strain, the shear modulus, and all that follows from that, is rough."]}, "run_times": {"this_property": ["r²SCAN relaxation in a fixed cell for the elastic constants, 5 runs (15 atoms, 6×6×6 k-mesh): from 6 s (2 steps) to 30 s (4 steps) on 16 vCPUs (AMD EPYC), summing to 1.9 min."]}}